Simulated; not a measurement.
{"formula": "Mn5GaSe8", "space_group": "F-43m", "property": "phonon spectrum", "method": {"name": "harmonic phonons by finite displacements in r²SCAN", "program": "The DFT code for the forces and phonopy 4.13 for the interpolation, with our own scripts for the force constants and sums", "known_error": "In our tests on crystals that r²SCAN makes magnetic metals, the highest optical frequency at Γ, without any longitudinal shift, was typically 4% from the measured one and at worst 19% (12 crystals), but it gave a stable ferromagnet (hcp Co) a large imaginary mode in two programs."}, "notes": ["The force constants are from frozen waves at 3 distinct wavevectors, on a superlattice that is at least 15 Å across.", "The electrons are smeared by 0.15 eV, which weakens any anomaly that comes from the Fermi surface.", "The sums over the modes are given whether or not the crystal survives to each temperature, and leave out anharmonicity, thermal expansion, the electrons' part and the spins' part.", "The forces are those of its calculated ferrimagnetic order at 0 K.", "The k-points can move a metal's low modes far: in our tests a denser mesh raised one by half in one metal, and made a large imaginary one real in another.", "An instability that the Fermi surface causes between the calculated wavevectors could be missed, as could a weak one to a uniform strain.", "The Debye temperature is that of a Debye spectrum with the same mean frequency, and can lie far from the usual one, which rests on the sound waves.", "The dispersion's lines are in the reciprocal axes of the conventional cell, and run from Γ up to the wave that doubles the primitive cell. A point with * is interpolated, which is least sure for the lowest branches, and can make a real mode imaginary.", "The remaining notes are on the crystal's structure and ground state.", "Without a U, r²SCAN can turn an insulating sulfide or selenide with moments into a metal, as r²SCAN did GaV₄S₈ in our tests, though most such metals had no gap in HSE06 either.", "r²SCAN can give a metal moments that are too large, or that the real one lacks, and can choose the wrong order.", "r²SCAN's large moments on Mn made several metals' volumes over 5% too large in our tests."], "caution": "The crystal's structure or ground state is in some doubt; see the notes after the results.", "values": {"has_imaginary_modes": false, "highest_frequency_cm-1": 256, "optical_frequencies_at_gamma_cm-1": [69, 69, 69, 74, 74, 74, 82, 82, 82, 97, 97, 98, 98, 98, 113, 113, 146, 146, 146, 181, 182, 182, 182, 189, 189, 198, 198, 198, 201, 201, 201, 206, 219, 219, 219, 238, 238, 238, 256], "frequencies_at_zone_boundary_cm-1": {"L": [38, 38, 52, 52, 64, 76, 76, 92, 92, 92, 95, 109, 110, 110, 110, 116, 116, 116, 120, 120, 129, 129, 144, 162, 178, 179, 179, 185, 185, 193, 193, 201, 201, 206, 212, 213, 213, 227, 236, 236, 242, 252], "X": [53, 53, 64, 64, 80, 82, 82, 85, 92, 92, 96, 96, 99, 101, 101, 104, 105, 112, 116, 119, 134, 134, 157, 162, 180, 180, 182, 183, 186, 186, 198, 198, 198, 198, 209, 212, 212, 219, 233, 237, 237, 252]}, "dispersion_cm-1": {"(ζ, 0, 0)": {"ζ = 0": [0, 0, 0, 69, 69, 69, 74, 74, 74, 82, 82, 82, 97, 97, 98, 98, 98, 113, 113, 146, 146, 146, 181, 182, 182, 182, 189, 189, 198, 198, 198, 201, 201, 201, 206, 219, 219, 219, 238, 238, 238, 256], "ζ = 1/2*": [35, 35, 53, 65, 65, 75, 75, 75, 82, 85, 88, 88, 97, 100, 111, 111, 111, 114, 122, 133, 133, 137, 168, 170, 181, 181, 182, 186, 187, 194, 194, 201, 201, 205, 212, 215, 215, 222, 237, 238, 238, 253], "ζ = 1": [53, 53, 64, 64, 80, 82, 82, 85, 92, 92, 96, 96, 99, 101, 101, 104, 105, 112, 116, 119, 134, 134, 157, 162, 180, 180, 182, 183, 186, 186, 198, 198, 198, 198, 209, 212, 212, 219, 233, 237, 237, 252]}, "(ζ, ζ, 0)": {"ζ = 0": [0, 0, 0, 69, 69, 69, 74, 74, 74, 82, 82, 82, 97, 97, 98, 98, 98, 113, 113, 146, 146, 146, 181, 182, 182, 182, 189, 189, 198, 198, 198, 201, 201, 201, 206, 219, 219, 219, 238, 238, 238, 256], "ζ = 1/2*": [31, 50, 60, 65, 66, 73, 80, 81, 81, 84, 88, 106, 107, 110, 112, 115, 117, 119, 123, 123, 127, 129, 149, 161, 179, 180, 184, 185, 187, 190, 192, 201, 201, 205, 209, 213, 217, 225, 236, 237, 239, 252], "ζ = 1": [53, 53, 64, 64, 80, 82, 82, 85, 92, 92, 96, 96, 99, 101, 101, 104, 105, 112, 116, 119, 134, 134, 157, 162, 180, 180, 182, 183, 186, 186, 198, 198, 198, 198, 209, 212, 212, 219, 233, 237, 237, 252]}, "(ζ, ζ, ζ)": {"ζ = 0": [0, 0, 0, 69, 69, 69, 74, 74, 74, 82, 82, 82, 97, 97, 98, 98, 98, 113, 113, 146, 146, 146, 181, 182, 182, 182, 189, 189, 198, 198, 198, 201, 201, 201, 206, 219, 219, 219, 238, 238, 238, 256], "ζ = 1/4*": [23, 23, 57, 63, 63, 66, 75, 75, 80, 86, 86, 96, 103, 103, 104, 108, 108, 116, 116, 136, 138, 138, 169, 171, 180, 181, 181, 187, 187, 196, 196, 201, 201, 205, 214, 216, 216, 224, 237, 237, 240, 253], "ζ = 1/2": [38, 38, 52, 52, 64, 76, 76, 92, 92, 92, 95, 109, 110, 110, 110, 116, 116, 116, 120, 120, 129, 129, 144, 162, 178, 179, 179, 185, 185, 193, 193, 201, 201, 206, 212, 213, 213, 227, 236, 236, 242, 252]}}, "density_of_states": {"bin_width_cm-1": 20, "percent_of_modes": [0, 2, 4, 11, 9, 17, 8, 3, 4, 15, 13, 9, 3]}, "mean_frequency_cm-1": 145, "mean_frequency_by_element_cm-1": {"Mn": 166, "Ga": 152, "Se": 131}, "debye_temperature_of_the_mean_frequency_K": 278, "widest_gap_cm-1": 10, "branch_groups": [{"branches": 38, "range_cm-1": [0, 227], "kinetic_energy_percent": {"Se": 58, "Mn": 34}}, {"branches": 3, "range_cm-1": [233, 242], "kinetic_energy_percent": {"Mn": 51, "Se": 49}}, {"branches": 1, "range_cm-1": [252, 256], "kinetic_energy_percent": {"Se": 52, "Mn": 48}}], "zero_point_energy_meV_per_atom": 26.9, "vibrational_free_energy_meV_per_atom": {"50 K": 26, "100 K": 21, "200 K": -1, "298 K": -34, "600 K": -180, "1000 K": -433}, "vibrational_entropy_J_per_K_mol_atoms": {"50 K": 4.7, "100 K": 13.8, "200 K": 27.9, "298 K": 37.1, "600 K": 54.2, "1000 K": 66.8}, "isochoric_heat_capacity_J_per_K_mol_atoms": {"50 K": 8.8, "100 K": 17.4, "200 K": 22.5, "298 K": 23.8, "600 K": 24.7, "1000 K": 24.8}, "isochoric_specific_heat_at_298_K_J_per_g_K": 0.341, "mean_on_site_force_constant_N_per_m": {"Mn": 101, "Ga": 108, "Se": 95}, "rms_displacement_along_one_axis_at_298_K_Å": {"Mn": 0.112, "Ga": 0.104, "Se": 0.11}, "rms_displacement_along_one_axis_at_0_K_Å": {"Mn": 0.049, "Ga": 0.045, "Se": 0.045}}, "structure": {"cell": {"a": 10.745}, "sites": [["Mn", "4a", 0, 0, 0], ["Mn", "16e", 0.6279, 0.6279, 0.6279], ["Ga", "4c", 0.25, 0.25, 0.25], ["Se", "16e", 0.3824, 0.3824, 0.3824], ["Se", "16e", 0.8667, 0.8667, 0.8667]], "relaxed_in": "r²SCAN", "starting_structure": "a calculated one from the Alexandria database"}, "ground_state": {"method": "r²SCAN", "program": "dft", "energy_above_hull_meV_per_atom": 32, "magnetic_order": "ferrimagnetic"}, "notes_on_the_results": {"notes": ["The zone's boundary is listed only where a wave doubles the cell. The softest mode there has 65% of its kinetic energy on Se and 33% on Mn, and moves the atoms mostly across the wavevector.", "The remaining notes are on the crystal's structure and ground state.", "The Mn ions lie on a symmetry axis and, by a rough count from the net moment, may have their d level partly filled, and no run started from a Jahn–Teller distortion that alternates from ion to ion. So r²SCAN could have missed a gap that needs such a distortion, or an order of the orbitals or charges."]}, "run_times": {"this_property": ["r²SCAN single point (14 atoms, 128 k-points, spin-polarised): 20 s on 4 vCPUs (AMD EPYC).", "r²SCAN single point, 24 runs (spin-polarised): from 30 s (14 atoms, 128 k-points) to 1.8 min (28 atoms, 64 k-points) on 16 vCPUs (AMD EPYC), summing to 31 min.", "phonopy, phonon spectrum and thermal properties from given force constants (14 atoms): 2 s on 4 vCPUs (AMD EPYC).", "phonopy, phonon density of states from given force constants (14 atoms): 2 s on 4 vCPUs (AMD EPYC).", "phonopy, phonon dispersion from given force constants (14 atoms): 1 s on 4 vCPUs (AMD EPYC).", "Together these used 8.2 vCPU-hours."]}}